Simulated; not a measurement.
{"formula": "YHIBr", "space_group": "R3m", "property": "band gap", "method": {"name": "HSE06, without phonons or spin–orbit coupling, but for the values that name the coupling", "program": "dft"}, "notes": ["HSE06's band edges were sought on its k-mesh, at points where the ground state's bands lie at or near their edges, and where its own levels pointed to a narrower gap. So a place that symmetry doesn't fix is usually taken from those bands, and is only rough.", "The change that spin–orbit coupling makes to the gap is from HSE06 made self-consistent with it.", "Coordinates of k are in the reciprocal axes of the conventional cell."], "structure": {"cell": {"a": 3.905, "c": 22.11}, "sites": [["Y", "3a", 0, 0, 0], ["H", "3a", 0, 0, 0.3347], ["I", "3a", 0, 0, 0.7635], ["Br", "3a", 0, 0, 0.5818]], "relaxed_in": "r²SCAN+rVV10", "starting_structure": "a calculated one from the Alexandria database"}, "values": {"band_gap_eV": 4.03, "gap_type": "indirect", "valence_top_at": "near k = (0.03, 0.03, 1.5)", "conduction_bottom_at": "near k = (0.12, 0.12, 0)", "least_direct_gap_eV": 4.27, "least_direct_gap_at": "near k = (0.03, 0.03, 1.5)", "band_gap_with_spin_orbit_eV": 3.78, "least_direct_gap_with_spin_orbit_eV": 4.0}, "ground_state": {"method": "r²SCAN+rVV10", "program": "dft", "energy_above_hull_meV_per_atom": 7, "band_gap_eV": 3.49, "band_gap_with_spin_orbit_eV": 3.27, "magnetic_order": "none"}, "notes_on_the_results": {"on_the_method": {"known_error": "In our tests on ten ionic halides to which it gave 4 to 6 eV, HSE06 was 1.1 to 2.6 eV narrower than the measured band gap."}}, "run_times": {"this_property": ["HSE06 single point with band energies, 2 runs (4 atoms): 9 s (50 k-points, bands at 4 k-points) and 9 s (49 k-points, bands at 3 k-points) on 16 vCPUs (AMD EPYC).", "HSE06+SOC single point with band energies (4 atoms, 49 k-points, bands at 3 k-points): 37 s on 16 vCPUs (AMD EPYC).", "Together these used 15 vCPU-minutes."]}}